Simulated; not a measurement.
{"material": "amorphous SiO₂/largely crystalline HfO₂ with an oxide layer of 75% Lu and 25% Sr", "family": "dipole layers between amorphous silica and largely crystalline hafnia", "design": {"dopant": "Lu", "codopant": "Sr", "share": 25}, "added_cations_1e14_per_cm2": {"Lu": 5.44, "Sr": 1.81}, "method": "Learned potentials made this structure. NEP89 quenched the two films, and PET-MAD relaxed them, and then, with every mass set to 25 u, melted the middle of the stack at 5000 K, held it at 3200 K for 4.5 ps, cooled it to 1400 K in 9 ps and then to 100 K, and relaxed it. r²SCAN at 500 eV (PAW, Γ point, dipole correction) then relaxed it for up to 12 steps, towards 0.12 eV/Å. Atoms tagged 0 stayed where the potentials put them, and those tagged 2 moved as one body. The undoped stacks' and crystalline oxides' values were calculated beforehand in the DFT code, with the same PAW files. A threshold shift is the vacuum step of a blank, which is the same stack with a layer of HfO₂, less this stack's.", "check_against_measurements": "This method missed its check: for six elements, differences between mean shifts were 0.32 V off, where 0.25 was allowed and predicting no change gives 0.44. That supports a large change's direction, and not its size. The other quantities are unchecked. No measured shift was compared for Lu. Measured with Sr alone, in other stacks: the most negative of five caps of unknown dose (Kirsch et al., Applied Physics Letters, 2008), whose shifts were 0.25 to 0.6 V in size (Sivasubramani et al., VLSI Symposium 2007).", "limits": "There is no silicon channel, gate metal or fixed charge, and the layer was put at the interface by hand. The potentials have no explicit long-range electrostatics. PET-MAD's energies favour large dipoles more than r²SCAN's do, so it probably exaggerates differences between layers. The slab's free faces can set its gap. The melt's height is fixed by an assumed volume for each oxide, which the added thickness mostly repeats.", "note": "This is one small glass. Its step scatters from glass to glass by 0.6 to 1.2 V, depending on the layer, so only the mean of many is a prediction. A state's shares are as the DFT code divides it among the atoms, and another division would give other shares.", "zero_of_the_shifts": "The blank only adds HfO₂ to HfO₂, which should shift nothing, yet its vacuum step lies 0.26 ± 0.05 V from that of the stack with no layer, for an unknown cause. So the zero of these shifts is unsure by about that much, and those from the blank were mostly more negative than the measured ones.", "threshold_shift_of_all_cells_V": {"mean": -0.418, "standard_error": 0.079, "cells": 126, "mean_from_the_stack_with_no_layer": -0.154}, "r2SCAN": {"vacuum_step_hafnia_less_silica_eV": -1.793, "slab_gap_eV": 3.425, "highest_filled_state_shares": {"O": 0.93, "Si": 0.02, "Hf": 0.0, "Lu": 0.04, "Sr": 0.0}, "lowest_empty_state_shares": {"O": 0.47, "Si": 0.0, "Hf": 0.53, "Lu": 0.0, "Sr": 0.0}, "threshold_shift_V": 0.119, "largest_force_left_eV_per_angstrom": 0.079, "dopants": {"Lu": {"effective_coordination_number": 4.46, "oxygen_bond_angstrom": 2.16, "share_of_its_oxygens_on_Si": 0.54, "share_of_its_oxygens_on_Hf": 0.5}, "Sr": {"effective_coordination_number": 5.95, "oxygen_bond_angstrom": 2.516, "share_of_its_oxygens_on_Si": 0.25, "share_of_its_oxygens_on_Hf": 0.83}}, "Si_O_Si_bridges": 40, "oxygens_on_one_Si": 16, "O_O_bonds": 0}, "structure_from_the_learned_potentials": {"cell_angstrom": [10.5, 10.5, 29.0], "elements": "O O O Si O O O Si Si Si O O O O Si O O O O O O O O O O Si Si O O O Si Si O Si O O Si O O O Si Si Si O Si O O Si O O O O O O O O Si O Si O O Si Si O Si O Si Si O Si O O O Hf O O Hf O O Hf O O O Hf O O Hf Hf Hf O O Hf Hf O O O Hf Hf O O O O O O O Hf O Hf Hf Hf O O O O O O O Hf O O Hf O O Hf O Hf O O O Hf Hf O Hf O O O O O O O O Hf Hf O Lu O O Lu Lu O Sr Lu O Lu O O O Sr O O O Lu O", "tags": "1001110110101101100000101001101011100010000010100111001000101100001101112212211111121222211122112122221221111212122211112211211111112121122221211111111111111111111", "positions_angstrom": [[9.055, 6.756, 12.276], [8.244, 7.063, 5.034], [1.873, 1.411, 6.853], [1.788, 3.303, 11.171], [0.584, 2.562, 10.389], [2.587, 6.113, 9.896], [1.326, 9.439, 7.122], [0.81, 7.115, 14.922], [9.833, 2.869, 9.383], [7.905, 9.722, 8.329], [5.891, 0.61, 13.11], [9.821, 8.393, 6.312], [1.455, 7.437, 11.716], [3.208, 3.591, 10.421], [4.308, 3.884, 6.242], [4.697, 4.01, 13.922], [7.21, 3.81, 11.954], [9.495, 9.501, 8.659], [7.973, 9.884, 5.118], [5.726, 4.216, 5.519], [7.394, 2.097, 5.386], [3.8, 10.243, 7.347], [4.334, 1.299, 14.918], [7.485, 3.846, 7.435], [7.761, 8.857, 13.214], [7.238, 3.66, 5.822], [0.405, 1.994, 6.602], [4.246, 0.795, 11.09], [1.117, 5.671, 14.397], [1.698, 5.361, 7.589], [4.508, 5.646, 13.647], [2.68, 9.256, 7.97], [7.378, 5.119, 9.596], [3.475, 9.892, 10.909], [8.342, 2.538, 9.973], [7.784, 0.582, 7.448], [1.443, 4.853, 6.058], [3.001, 4.612, 5.548], [3.469, 5.8, 12.401], [8.394, 4.509, 5.044], [8.338, 4.94, 8.293], [3.43, 1.327, 7.242], [1.965, 6.646, 8.528], [0.536, 7.417, 8.585], [9.176, 8.137, 13.055], [4.382, 4.26, 7.846], [9.72, 4.434, 9.062], [0.031, 8.687, 7.714], [7.431, 8.528, 7.29], [2.569, 9.682, 9.547], [3.899, 6.322, 15.002], [4.534, 8.72, 11.195], [0.649, 3.451, 5.965], [0.347, 5.81, 5.255], [7.146, 9.774, 9.722], [4.195, 2.248, 6.155], [9.213, 5.822, 5.57], [9.158, 5.789, 7.197], [7.177, 3.648, 10.384], [9.852, 1.128, 5.722], [10.342, 9.195, 12.615], [1.393, 8.763, 12.611], [8.248, 0.815, 5.894], [3.086, 7.684, 7.909], [8.273, 8.459, 5.875], [10.147, 2.132, 7.998], [2.218, 6.065, 11.457], [4.288, 3.323, 9.198], [3.798, 1.894, 8.714], [5.552, 0.193, 14.636], [1.814, 8.221, 14.13], [8.976, 4.472, 14.491], [9.176, 1.099, 21.691], [5.252, 9.936, 22.391], [9.258, 2.742, 17.584], [3.978, 2.793, 23.589], [5.452, 6.256, 22.079], [3.463, 10.215, 18.854], [9.45, 8.038, 21.167], [3.908, 4.188, 19.4], [5.404, 9.535, 20.311], [0.547, 10.004, 19.803], [7.073, 5.939, 16.072], [2.872, 7.819, 23.335], [2.414, 9.787, 16.292], [1.084, 4.469, 21.896], [5.346, 2.723, 22.049], [7.806, 1.056, 23.227], [0.414, 6.465, 21.879], [5.88, 6.359, 13.295], [7.284, 0.886, 18.756], [8.525, 7.005, 19.452], [2.632, 4.472, 23.198], [3.433, 9.774, 23.784], [9.044, 3.961, 21.515], [7.228, 6.92, 21.05], [0.013, 2.667, 22.156], [1.906, 1.052, 19.92], [6.051, 8.204, 22.88], [6.9, 6.044, 23.576], [3.838, 4.376, 21.553], [6.366, 4.442, 21.672], [0.453, 2.711, 15.489], [8.766, 9.577, 23.189], [1.177, 8.414, 22.426], [6.031, 6.236, 17.773], [3.348, 2.218, 19.144], [5.341, 0.874, 19.322], [0.886, 3.141, 17.297], [8.027, 7.678, 22.75], [0.629, 2.459, 20.161], [9.174, 2.726, 23.708], [5.133, 1.305, 17.368], [1.501, 2.802, 23.761], [1.602, 6.227, 23.64], [1.156, 0.81, 22.22], [2.847, 2.866, 16.521], [0.945, 6.318, 18.31], [4.964, 4.49, 17.716], [7.781, 5.292, 18.525], [10.263, 9.906, 21.627], [3.905, 7.846, 21.677], [4.854, 6.234, 19.726], [3.202, 0.968, 17.008], [6.189, 0.113, 23.966], [8.493, 4.467, 16.427], [2.146, 7.649, 19.237], [7.104, 7.847, 18.305], [9.326, 10.283, 16.73], [4.027, 8.189, 19.488], [3.501, 8.138, 15.733], [6.863, 0.228, 15.564], [7.938, 4.37, 23.074], [4.464, 7.71, 17.466], [6.469, 0.995, 21.662], [10.354, 5.959, 19.96], [1.411, 7.382, 16.431], [6.699, 2.808, 23.557], [9.33, 6.102, 23.086], [3.855, 0.997, 21.713], [4.057, 6.084, 23.598], [7.985, 1.219, 16.96], [2.731, 1.192, 23.359], [5.529, 2.8, 19.975], [0.458, 3.854, 13.838], [2.133, 4.654, 18.552], [2.1, 2.626, 12.606], [4.961, 3.257, 15.961], [0.544, 9.522, 17.602], [7.109, 2.998, 16.197], [8.019, 3.105, 19.69], [4.263, 2.114, 12.724], [2.357, 9.931, 12.149], [6.362, 9.592, 11.618], [9.785, 7.68, 14.641], [1.298, 1.142, 17.906], [9.88, 7.744, 18.109], [7.785, 8.477, 15.909], [10.406, 5.003, 17.085], [5.691, 3.164, 9.961], [1.184, 4.777, 11.63], [7.684, 5.434, 13.094], [4.917, 9.203, 14.856]]}, "structure_after_r2SCAN": {"cell_angstrom": [10.5, 10.5, 29.0], "elements": "O O O Si O O O Si Si Si O O O O Si O O O O O O O O O O Si Si O O O Si Si O Si O O Si O O O Si Si Si O Si O O Si O O O O O O O O Si O Si O O Si Si O Si O Si Si O Si O O O Hf O O Hf O O Hf O O O Hf O O Hf Hf Hf O O Hf Hf O O O Hf Hf O O O O O O O Hf O Hf Hf Hf O O O O O O O Hf O O Hf O O Hf O Hf O O O Hf Hf O Hf O O O O O O O O Hf Hf O Lu O O Lu Lu O Sr Lu O Lu O O O Sr O O O Lu O", "tags": "1001110110101101100000101001101011100010000010100111001000101100001101112212211111121222211122112122221221111212122211112211211111112121122221211111111111111111111", "positions_angstrom": [[8.817, 6.882, 12.328], [8.244, 7.063, 5.034], [1.873, 1.411, 6.853], [1.656, 3.379, 11.155], [0.454, 2.552, 10.455], [2.544, 6.202, 9.938], [1.326, 9.439, 7.122], [0.638, 7.295, 14.916], [9.758, 2.846, 9.38], [7.905, 9.722, 8.329], [5.743, 0.8, 13.069], [9.821, 8.393, 6.312], [1.2, 7.526, 11.67], [3.03, 3.666, 10.32], [4.308, 3.884, 6.242], [4.691, 4.354, 13.899], [7.212, 3.915, 11.96], [9.495, 9.501, 8.659], [7.973, 9.884, 5.118], [5.726, 4.216, 5.519], [7.394, 2.097, 5.386], [3.8, 10.243, 7.347], [4.181, 1.643, 14.857], [7.485, 3.846, 7.435], [7.592, 9.02, 13.313], [7.238, 3.66, 5.822], [0.405, 1.994, 6.602], [3.913, 1.035, 11.127], [0.914, 5.846, 14.378], [1.698, 5.361, 7.589], [4.331, 5.957, 13.609], [2.68, 9.256, 7.97], [7.345, 5.151, 9.566], [3.286, 10.075, 10.917], [8.238, 2.572, 9.95], [7.784, 0.582, 7.448], [1.443, 4.853, 6.058], [3.001, 4.612, 5.548], [3.176, 5.921, 12.473], [8.394, 4.509, 5.044], [8.338, 4.94, 8.293], [3.43, 1.327, 7.242], [1.965, 6.646, 8.528], [0.536, 7.417, 8.585], [8.98, 8.257, 13.106], [4.382, 4.26, 7.846], [9.697, 4.421, 9.074], [0.031, 8.687, 7.714], [7.431, 8.528, 7.29], [2.494, 9.746, 9.515], [3.784, 6.633, 14.991], [4.39, 8.958, 11.239], [0.649, 3.451, 5.965], [0.347, 5.81, 5.255], [7.119, 9.766, 9.722], [4.195, 2.248, 6.155], [9.213, 5.822, 5.57], [9.158, 5.789, 7.197], [7.113, 3.717, 10.391], [9.852, 1.128, 5.722], [10.113, 9.305, 12.584], [1.162, 8.87, 12.545], [8.248, 0.815, 5.894], [3.086, 7.684, 7.909], [8.273, 8.459, 5.875], [10.147, 2.132, 7.998], [2.0, 6.171, 11.442], [4.209, 3.347, 9.206], [3.798, 1.894, 8.714], [5.367, 0.494, 14.615], [1.615, 8.384, 14.075], [8.72, 4.746, 14.522], [8.887, 1.617, 21.679], [4.964, 10.454, 22.38], [9.044, 3.153, 17.556], [3.69, 3.311, 23.578], [5.163, 6.775, 22.068], [3.179, 10.693, 18.797], [9.166, 8.557, 21.148], [3.66, 4.688, 19.393], [5.094, 10.041, 20.295], [0.263, 10.501, 19.805], [6.829, 6.35, 16.045], [2.583, 8.337, 23.324], [2.157, 10.104, 16.253], [0.795, 4.987, 21.885], [5.057, 3.241, 22.037], [7.517, 1.575, 23.216], [0.125, 6.984, 21.867], [5.622, 6.708, 13.062], [6.997, 1.355, 18.748], [8.254, 7.49, 19.44], [2.343, 4.99, 23.187], [3.144, 10.292, 23.773], [8.755, 4.473, 21.505], [6.953, 7.427, 21.041], [-0.276, 3.186, 22.144], [1.626, 1.57, 19.894], [5.762, 8.723, 22.869], [6.612, 6.562, 23.565], [3.549, 4.894, 21.542], [6.077, 4.96, 21.66], [0.25, 3.013, 15.43], [8.477, 10.096, 23.178], [0.888, 8.932, 22.415], [5.779, 6.689, 17.743], [3.086, 2.727, 19.212], [5.043, 1.381, 19.305], [0.668, 3.559, 17.21], [7.738, 8.196, 22.739], [0.333, 2.952, 20.143], [8.886, 3.244, 23.697], [4.826, 1.766, 17.354], [1.212, 3.32, 23.75], [1.313, 6.746, 23.628], [0.867, 1.328, 22.209], [2.627, 3.255, 16.487], [0.675, 6.721, 18.29], [4.715, 4.953, 17.705], [7.519, 5.765, 18.538], [9.974, 10.425, 21.616], [3.616, 8.364, 21.666], [4.58, 6.728, 19.724], [2.939, 1.324, 16.906], [5.9, 0.632, 23.955], [8.234, 4.878, 16.435], [1.853, 8.151, 19.146], [6.846, 8.311, 18.279], [9.124, 10.71, 16.782], [3.738, 8.672, 19.449], [3.266, 8.454, 15.697], [6.649, 0.588, 15.587], [7.649, 4.888, 23.063], [4.209, 8.138, 17.459], [6.18, 1.513, 21.651], [10.081, 6.45, 19.957], [1.26, 7.611, 16.397], [6.41, 3.327, 23.546], [9.042, 6.62, 23.075], [3.566, 1.515, 21.702], [3.768, 6.603, 23.586], [7.761, 1.626, 16.97], [2.442, 1.711, 23.348], [5.282, 3.307, 19.957], [0.146, 4.088, 13.738], [1.89, 5.1, 18.518], [2.02, 2.84, 12.628], [4.724, 3.668, 15.98], [0.341, 9.926, 17.655], [6.86, 3.4, 16.254], [7.79, 3.558, 19.669], [4.199, 2.402, 12.66], [2.098, 10.04, 12.067], [6.274, 9.671, 11.639], [9.607, 7.852, 14.671], [1.081, 1.585, 17.872], [9.614, 8.157, 18.033], [7.694, 8.867, 15.948], [10.154, 5.412, 17.05], [5.561, 3.285, 10.096], [0.986, 4.863, 11.526], [7.373, 5.611, 13.108], [4.698, 9.532, 14.878]]}, "run_times": ["melt and quench of 2 cells with the learned potential PET-MAD, 64 runs (163 atoms): 2,035 to 5,457 s each on 4 vCPUs (AMD EPYC, Intel Xeon).", "r²SCAN relaxation, 127 runs (163 atoms): 138 to 1,285 s each on 16 vCPUs (AMD EPYC, Intel Xeon).", "HSE06 single point, 4 runs (163 atoms): 678 to 1,212 s each on 16 vCPUs (Intel Xeon)."]}